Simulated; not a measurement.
{"formula": "SrHfO3", "space_group": "P4/mbm", "property": "effective masses", "method": {"name": "r²SCAN without spin–orbit coupling or phonons, as the bare bands' conductivity masses, averaged over each edge's carriers at 300 K", "program": "The DFT code and BoltzTraP2 26.3.1", "known_error": "In our tests against HSE06 with spin–orbit coupling, r²SCAN's mean masses were 8% off for the electrons of 12 semiconductors and 13% off for the holes of nine, which were mostly too light."}, "notes": ["A carrier's mass is the harmonic mean over directions.", "The distance to the next band is the least at one k-point, among the states within 0.1 eV of the edge.", "The remaining notes are on the crystal's structure and ground state.", "The gap in r²SCAN is typically 20 to 30% too narrow, by our tests."], "caution": "The crystal's structure or ground state is in some doubt; see the notes after the results.", "values": {"electron_mass_mₑ": 0.53, "electron_masses_by_direction_mₑ": {"in the ab plane": 0.67, "along c": 0.37}, "electron_density_of_states_mass_mₑ": 1.0, "effective_density_of_conduction_states_at_300_K_per_cm3": 2.6e+19, "conduction_bottom_at": "Γ", "distance_to_the_next_conduction_band_eV": 0.0, "hole_mass_mₑ": 1.8, "hole_masses_by_direction_mₑ": {"in the ab plane": 2.9, "along c": 1.0}, "hole_density_of_states_mass_mₑ": 3.3, "effective_density_of_valence_states_at_300_K_per_cm3": 1.5e+20, "valence_top_at": "Z", "distance_to_the_next_valence_band_eV": 0.0}, "structure": {"cell": {"a": 5.748, "c": 4.152}, "sites": [["Sr", "2c", 0, 0.5, 0.5], ["Hf", "2a", 0, 0, 0], ["O", "2b", 0, 0, 0.5], ["O", "4g", 0.1983, 0.6983, 0]], "relaxed_in": "r²SCAN", "starting_structure": "a calculated one from the Materials Project"}, "ground_state": {"method": "r²SCAN", "program": "dft", "energy_above_hull_meV_per_atom": 13, "magnetic_order": "none"}, "notes_on_the_results": {"notes": ["Two bands meet at the conduction bottom.", "Two bands meet at the valence top.", "The remaining notes are on the crystal's structure and ground state.", "The crystal lies 13 meV per atom above another structure of this formula, one from the Materials Project in space group Pnma."]}, "run_times": {"this_property": ["r²SCAN single point with band energies, 2 runs (10 atoms, 72 k-points): 12 s (bands at 48 k-points) and 19 s (bands at 114 k-points) on 4 vCPUs (AMD EPYC).", "r²SCAN single point with band energies, 4 runs (10 atoms, 72 k-points): from 7 s (bands at 244 k-points) to 11 s (bands at 320 k-points) on 16 vCPUs (AMD EPYC), summing to 35 s.", "BoltzTraP2, band interpolation and Boltzmann transport (10 atoms, 7 bands, 614 irreducible k-points): 21 s on 4 vCPUs (AMD EPYC).", "Together these used 13 vCPU-minutes."]}}